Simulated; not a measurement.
{"formula": "Ag2GeSbSe4", "space_group": "Pmn2_1", "property": "Bader charges", "method": {"name": "r²SCAN+rVV10, with Bader's analysis of the density", "program": "our DFT code", "known_error": "In our tests on over 100 crystals, our DFT code's and VASP's mean charges of an element differed by 0.01 e in the median, and by about 0.3 e at most, in perchlorates, where our DFT code's match a calculation with all the electrons."}, "notes": ["A Bader charge is not an oxidation state: in a salt it's usually smaller, and in an alloy it also counts how the atoms share the space.", "Our own script averages the atoms' charges, and gives any maximum of the density on a bond between two like atoms of a non-metal or metalloid to those atoms.", "Electrons between the atoms, as in an electride, count as an atom's unless the density has a maximum there.", "The values leave out spin–orbit coupling."], "caution": "The crystal's structure or ground state is in some doubt; see the notes after the results.", "structure": {"cell": {"a": 11.143, "b": 5.631, "c": 5.659}, "sites": [["Ag", "4b", 0.25, 0.252, 0], ["Ge", "2a", 0, 0.26, 0.5085], ["Sb", "2a", 0, 0.753, 1.0015], ["Se", "2a", 0, 0.239, 0.9664], ["Se", "2a", 0, 0.724, 0.4802], ["Se", "4b", 0.2469, 0.2468, 0.4928]], "relaxed_in": "r²SCAN+rVV10", "starting_structure": "a calculated one from the Alexandria database"}, "values": {"mean_charges_e": {"Ag": 0.4, "Ge": 0.72, "Sb": 0.95, "Se": -0.62}, "mean_basin_volumes_Å3": {"Ag": 18.7, "Ge": 17.8, "Sb": 21.5, "Se": 25.2}}, "ground_state": {"method": "r²SCAN+rVV10", "program": "our DFT code", "energy_above_hull_meV_per_atom": 80, "magnetic_order": "none"}, "notes_on_the_results": {"notes": ["The remaining notes are on the crystal's structure and ground state.", "The crystal's relaxation moved far from the starting structure.", "Started from a learned potential's guess instead, DFT relaxes the crystal into another form, with space group Pmn2_1 and 25.08 Å³ per atom, which is 4 meV per atom lower."]}, "run_times": {"this_property": ["Our DFT code, r²SCAN+rVV10 single point with Bader charges (16 atoms, 252 k-points): 39 s on 16 vCPUs (AMD EPYC)."]}}